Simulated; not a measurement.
{"formula": "PdF2", "space_group": "P2_1/c", "property": "relaxed structure and formation energy", "method": {"name": "r²SCAN+rVV10", "program": "dft", "known_error": "On layered crystals in our tests, it missed measured formation enthalpies by 0.08 eV per atom and volumes by 1.9% on average; but in 131 F-rich crystals, r²SCAN+rVV10, mostly without a U, made every volume smaller than the measured one, by 6% on average. Its competing phases and elements may have used any of our builds. Put on one zero, their energies agreed within 0.13 meV per atom in nine of ten, but about one magnetic run in fifty ended in another state."}, "notes": ["The hull is built from a list of measured and predicted phases of these elements, in the same method. Most of those were relaxed by a learned potential and then loosely by DFT, which in a few left the potential's cell as it was.", "In our tests the cohesive energies of 22 transition metals missed by 0.4 eV per atom on average, and a compound carries its elements' errors in proportion.", "The formation energy is relative to fcc Pd (ferromagnetic in r²SCAN+rVV10, unlike the real metal; the moments lower that metal by about 10 meV per Pd atom) and F₂ molecules."], "caution": "Some of these results are doubtful; see the notes after them.", "structure": {"cell": {"a": 4.103, "b": 3.761, "c": 5.624, "beta": 111.98}, "sites": [["Pd", "2a", 0, 0, 0], ["F", "4e", 0.272, 0.2358, 0.8178]], "relaxed_in": "r²SCAN+rVV10", "before_relaxation": {"source": "a calculated one from the Open Quantum Materials Database", "space_group": "P2_1/c", "cell": {"a": 4.088, "b": 3.522, "c": 5.688, "beta": 111.35}, "sites": [["Pd", "2a", 0, 0, 0], ["F", "4e", 0.2883, 0.2435, 0.8228]]}}, "values": {"formation_energy_eV_per_atom": -1.355, "energy_above_hull_meV_per_atom": 74, "cohesive_energy_eV_per_atom": 3.43, "band_gap_eV": 0.88, "gap_is_direct": false, "least_direct_gap_eV": 1.07, "density_g_per_cm3": 5.96, "volume_Å3_per_atom": 13.41, "magnetic_order": "none", "dimensions_of_bonding": 2, "is_polar": false, "nearest_neighbours_Å": {"Pd–F": 1.98}, "neighbours": {"Pd": "4 F at 1.98 Å [PdF₄ square]", "F": "2 Pd at 1.98 Å (117° apart)"}, "shortest_distances_of_other_pairs_Å": {"Pd–Pd": 3.38}, "lowest_mixture_of_other_formulas": [{"formula": "PdF3", "space_group": "R-3", "share_of_atoms": 0.889, "formation_energy_eV_per_atom": -1.502, "structure_is_from": "our own calculations"}, {"formula": "Pd", "share_of_atoms": 0.111}], "energy_above_that_mixture_meV_per_atom": -19}, "measured": ["Measured on PdF2 (phase not stated): cohesive energy 3.46 eV per atom (heats of formation).", "Measured on PdF2 (tetragonal, P42/mnm): density 5.8 g/cm³.", "Measured on PdF2 (phase not stated): density 5.76 g/cm³.", "Measured on PdF2 (P42/mnm): formation enthalpy -1.71 eV per atom (at 298 K, by solution calorimetry).", "Measured on PdF2 (phase not stated): formation enthalpy -112 kcal/mol, or -1.62 eV/atom (298 K).", "Measured on PdF2 (phase not stated): formation enthalpy -112 kcal/mol (298 K).", "Measured on PdF2 (P42/mnm): volume 13.64 Å³/atom (diffraction).", "Measured on PdF2 (P42/mnm): volume 13.87 Å³/atom (diffraction)."], "notes_on_the_results": {"notes": ["DFT reaches this structure both by itself and after a learned potential has taken the relaxation's first steps. No distortion of lower symmetry was looked for, except any that an order of spins or orbitals brings, so the crystal may be unstable against one.", "Through its 4 F, Pd shares corners with 4 Pd (Pd–F–Pd 117°).", "The strongest bonds, judged by their lengths, form layers, and the shortest contact between those is F–F at 2.82 Å.", "The crystal lies 74 meV per atom above another structure of this formula, a measured one (COD 1008246) in space group Pa-3. That structure has a formation energy of −1.429 eV per atom and 12.5 Å³ per atom, and is listed with 12 atoms in its primitive cell. On its own mesh of k-points, that structure's gap is 1.6 eV in r²SCAN+rVV10 (a full calculation may find another magnetic order, and a gap that differs by about 1 eV).", "Another structure of this formula, a measured one (COD 2310524) in space group P4_2/mnm, lies 56 meV per atom below the crystal.", "This formula's usual form at room temperature is the measured one in space group P4_2/mnm, though that isn't the lowest in this calculation.", "No moments survive from a start with parallel spins.", "The band gap is indirect, from Γ to a point near k = (0.31, 0, −0.22). The least direct gap lies at Γ. Here k is in the reciprocal axes of the conventional cell.", "In our tests on compounds of Rh, Ir, Pd, Pt or Au with oxygen or a halogen, so narrow a gap in r²SCAN+rVV10 was typically 45 to 65% narrower than HSE06's, which may itself be too wide."]}, "run_times": {"relaxation_and_ground_state": ["The learned potential PET-MAD, first guess at the structure, which DFT may not use (6 atoms): 11 s on 4 vCPUs (AMD EPYC).", "r²SCAN+rVV10 single point, 4 runs (6 atoms): from 9 s (120 k-points, spin-polarised) to 14 s (576 k-points) on 4 vCPUs (AMD EPYC), summing to 46 s.", "r²SCAN+rVV10 relaxation, 3 runs (6 atoms): from 11 s (120 k-points, 7 steps) to 15 s (96 k-points, 10 steps) on 4 vCPUs (AMD EPYC), summing to 38 s.", "r²SCAN+rVV10 relaxation, 2 runs (6 atoms, 2 steps): 6 s (216 k-points) and 7 s (490 k-points) on 16 vCPUs (AMD EPYC).", "r²SCAN+rVV10 single point with band energies (6 atoms, 270 k-points, bands at 417 k-points): 7 s on 16 vCPUs (AMD EPYC).", "r²SCAN+rVV10 single point with band energies (6 atoms, 270 k-points, bands at 15 k-points): 7 s on 4 vCPUs (AMD EPYC).", "Together these used 12 vCPU-minutes."]}}